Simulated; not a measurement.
{"formula": "YbPdAuSi2", "space_group": "I-4m2", "property": "plasma frequency and Fermi velocity", "method": {"name": "r²SCAN", "program": "The DFT code and BoltzTraP2 26.3.1", "known_error": "In our tests on 28 metals, its plasma frequencies missed the measured ones by 13% in the median and were mostly too high, most of all in the magnets Fe and FeSn, at 1.7 and 2.6 times the measured."}, "notes": ["BoltzTraP2 interpolated the bands from 556 irreducible k-points. The sums over the Fermi surface are at 300 K, without spin–orbit coupling. The plasma frequency is Drude's, unscreened. All electrons are taken to have one mean free path λ, which isn't calculated. Correlations that make electrons heavier are left out.", "The remaining notes are on the crystal's structure and ground state.", "r²SCAN binds trivalent Yb too weakly, by about 0.6 eV for each Yb atom beyond its usual error, and divalent YbCl₂ by 0.4, in our tests against measurement. It also puts Yb's filled 4f levels too high, which narrows the gap of a compound of divalent Yb or closes it."], "caution": "The crystal's structure or ground state is in some doubt; see the notes after the results.", "structure": {"cell": {"a": 4.205, "c": 9.985}, "sites": [["Yb", "2a", 0, 0, 0], ["Pd", "2c", 0, 0.5, 0.25], ["Au", "2d", 0, 0.5, 0.75], ["Si", "4e", 0, 0, 0.3849]], "relaxed_in": "r²SCAN", "starting_structure": "a calculated one from the Open Quantum Materials Database"}, "values": {"plasma_frequency_eV": 4.9, "rms_fermi_velocity_1e5_m_per_s": 5.27, "resistivity_times_mean_free_path_1e-16_ohm_m2": 11.3, "lowest_plasma_frequency_eV": 4.65, "highest_plasma_frequency_eV": 5.35, "resistivity_times_mean_free_path_along_best_axis_1e-16_ohm_m2": 8.66, "resistivity_times_mean_free_path_along_worst_axis_1e-16_ohm_m2": 13.4}, "ground_state": {"method": "r²SCAN", "program": "dft", "energy_above_hull_meV_per_atom": 0, "magnetic_order": "none"}, "notes_on_the_results": {"notes": ["The plasma frequency is 4.65 eV in the ab plane and 5.35 along c, with a root mean square of 4.90. On their own k-mesh, these sums have 0.58 states per eV and atom at the Fermi level.", "The resistivity times λ is 13.4 × 10⁻¹⁶ Ω m² in the ab plane and 8.66 along c, with a harmonic mean of 11.3.", "The remaining notes are on the crystal's structure and ground state.", "Spin–orbit coupling takes the ground state's density of states at the Fermi level from 0.60 to 1.11 per eV per atom. So large a change may come from a sharp peak, and is then unreliable."]}, "run_times": {"this_property": ["r²SCAN single point with band energies, 4 runs (5 atoms, 512 k-points): from 17 s (bands at 210 k-points) to 58 s (bands at 320 k-points) on 4 vCPUs (Intel Xeon), summing to 2.9 min.", "r²SCAN single point with band energies (5 atoms, 512 k-points, bands at 556 k-points): 11 s on 16 vCPUs (Intel Xeon).", "BoltzTraP2, band interpolation and Boltzmann transport, 3 runs (5 atoms, 10 bands): from 23 s (556 irreducible k-points) to 25 s (210 irreducible k-points) on 4 vCPUs (Intel Xeon), summing to 72 s.", "Together these used 19 vCPU-minutes."]}}